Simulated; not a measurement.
{"formula": "Fe4ZnAl", "space_group": "Cmcm", "property": "magnetocrystalline anisotropy and orbital moments", "method": {"name": "r²SCAN with spin–orbit coupling, in the projected form, by second variation, summed by tetrahedra, without the spins' canting", "program": "dft", "known_error": "On 20 ferromagnetic metals in our tests, given their measured structures and orders, it had the measured easy direction for 16 and the anisotropy constant within a factor of two for 10, but another order can reverse its sign. r²SCAN has no unique form for spins that can tilt. On 60 random magnets with small cells, in the DFT code but with smearing, older PAW data and coarser k-meshes, the spin–orbit part in its multicollinear form, which we trust less, differed from the projected form's by a median of 21%, and had the other sign for 6."}, "notes": ["The anisotropy field is 2K/M, the magnetic hardness is √(K/μ₀M²), and the bound on the energy product is for a coercivity as large as that field.", "The anisotropy is for 0 K, and includes the dipolar energy. We haven't tested the orbital moments against measurements.", "An element's sites are numbered as they come in the structure.", "The remaining notes are on the crystal's structure and ground state.", "r²SCAN puts the magnetic metals Cr, Fe and Co too low in energy beside many of their compounds, so one that has been made can seem unstable, most of all where that element is among its competing phases.", "r²SCAN can give a metal moments that are too large, or that the real one lacks, and can choose the wrong order."], "values": {"anisotropy_constant_MJ_per_m3": 0.35, "anisotropy_energy_meV_per_magnetic_atom": 0.04, "easy_axis": "b", "hard_axis": "a", "direction_is_clear_of_the_k_point_error": true, "anisotropy_field_T": 0.55, "magnetic_hardness_parameter": 0.42, "bound_on_the_energy_product_kJ_per_m3": 454, "spin_magnetisation_T": 1.58, "orbital_moments_μB": {"spins along b": {"Fe1": 0.05, "Fe2": 0.056, "Fe3": 0.06, "Zn": -0.002, "Al": -0.002}, "spins along c": {"Fe1": 0.054, "Fe2": 0.055, "Fe3": 0.055, "Zn": -0.002, "Al": -0.003}}}, "structure": {"cell": {"a": 4.109, "b": 12.249, "c": 5.879}, "sites": [["Fe", "4c", 0, 0.174, 0.25], ["Fe", "4c", 0, 0.5014, 0.25], ["Fe", "8f", 0, 0.3397, -0.0001], ["Zn", "4a", 0, 0, 0], ["Al", "4c", 0, 0.825, 0.25]], "relaxed_in": "r²SCAN", "starting_structure": "a calculated one from the Alexandria database"}, "ground_state": {"method": "r²SCAN", "program": "dft", "energy_above_hull_meV_per_atom": 36, "magnetic_order": "ferromagnetic"}, "notes_on_the_results": {"notes": ["Spin–orbit coupling is added to the collinear state by second variation. In r²SCAN the spin moments within atomic spheres are Fe1 2.76, Fe2 2.75, Fe3 2.61, Zn −0.07, Al −0.10 μB.", "The easiest direction is b. Spins along c cost 0.040 meV per magnetic atom more, and along a, the hardest, 0.044. The barrier between the first two is K = 0.349 MJ/m³, to within about 0.022 from the k-points and how they are summed.", "In meV per magnetic atom, the energy along c less that along b is made of +0.041 from spin–orbit coupling in second variation with smearing, −0.002 from removing the smearing and +0.001 from the dipolar fields between the atoms (without a sample's shape). Half the change in each element's spin–orbit energy is Fe +0.039, Zn +0.003, Al +0.000. That splits what two elements cause together equally between them, and would add up to the first part if second order were exact.", "Orbital moments are means over a site's atoms, projected on orthogonalised (Löwdin) atomic orbitals, in second variation, and positive where parallel to the atom's spin.", "The dipolar part is summed over the spin density of the run without spin–orbit coupling. It leaves out each atom's field on itself, taking an atom to be all the points that lie nearest to it. With touching spheres as the atoms, it would be +0.0016 meV per magnetic atom, in place of +0.0012.", "In its projected form, r²SCAN sees the spin density only along the direction that is being tested, so a tilt of the spins away from that direction has no exchange field. Symmetry lets the spins cant when they lie along some of these directions. The projected form leaves out the energy of that canting, which can exceed the whole anisotropy, and reverse its sign.", "The finest k-mesh has 2,592 points. The directions' energies are summed on it by tetrahedra, which have no smearing but converge more slowly with the k-mesh. The density, the spin and orbital moments and the elements' shares have a Gaussian smearing of 0.1 eV. The PAW data and the cutoff, of 561 eV, are the defaults of the DFT code."]}, "run_times": {"this_property": ["r²SCAN single point (12 atoms, 324 k-points, spin-polarised): 23 s on 8 vCPUs (Intel Xeon).", "NumPy and SciPy, dipolar sum over the spin density: 5 s on 8 vCPUs (Intel Xeon).", "r²SCAN single point with force-theorem magnetic anisotropy, continued from the converged state (12 atoms, 324 k-points, 2,592-point k-mesh for the non-self-consistent bands, spin-polarised): 4.2 min on 8 vCPUs (Intel Xeon).", "Together these used 38 vCPU-minutes."]}}